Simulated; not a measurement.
{"formula": "HfIrCu", "space_group": "Cmcm", "property": "orbital make-up of the electronic states", "method": {"name": "r²SCAN, with Löwdin's projections of the states", "program": "our DFT code", "known_error": "In our tests on 61 crystals, our DFT code and VASP agreed within 0.05 eV on a centre and 1 point on a share nine times in ten, but another choice of orbitals often changes a share by 10 to 60% of itself, and typically moves a centre by 0.1 eV, or by 0.3 for an early metal's d and 0.7 for a metal's p."}, "notes": ["Our DFT code projects the states on free atoms' orbitals, made orthogonal by Löwdin's method, and our own script averages over energy, so counts and shares are approximate.", "A shell's centre is the mean energy of the middle 80% of its filled states, over all its element's atoms, and its marks are the means around their 10% and 90% points. Its count includes its share of the bonds, so a formally empty shell has one too.", "Energies are from the Fermi level, and states are counted down to −12 eV, or −17 for Hf 5d. A shell may have gaps between its marks, so its centre is a mean and needn't be a level. Weight in a distant band can pull a mark far out, and the centre too.", "Densities of states are of both spins, and are converged to about 5%, except beside narrow peaks and in dips. Those at the Fermi level are averaged over about 0.1 eV, so beside a steep edge they take in its tail.", "The rest of the states lies in shells that aren't named, such as most elements' outer s, or in no orbital, as between the atoms. Most metals' empty p shells aren't projected on, so their neighbours' counts and shares take in part of that weight.", "These states are calculated without spin–orbit coupling, which would split Hf 5d and Ir 5d."], "values": {"filled_shells": {"Hf 5d": {"electrons_per_atom": 3.0, "centre_eV": -2.84, "lower_mark_eV": -5.3, "upper_mark_eV": -0.4}, "Ir 5d": {"electrons_per_atom": 8.1, "centre_eV": -3.04, "lower_mark_eV": -4.9, "upper_mark_eV": -1.4}, "Cu 3d": {"electrons_per_atom": 9.7, "centre_eV": -3.01, "lower_mark_eV": -4.5, "upper_mark_eV": -1.7}}, "states_at_the_fermi_level_per_eV_per_atom": 0.58, "mean_states_per_eV_per_atom_in_ranges_from_the_fermi_level": {"−1.5 to 0 eV": 0.59, "−0.3 to 0 eV": 0.47, "0 to 0.3 eV": 0.58, "0 to 1.5 eV": 0.41}, "shares_at_the_fermi_level_percent": {"Hf 5d": 48, "Ir 5d": 13, "Cu 3d": 11, "the rest": 28}, "states_at_the_fermi_level_per_eV_per_atom_of_its_element": {"Hf 5d": 0.83, "Ir 5d": 0.23, "Cu 3d": 0.19}}, "structure": {"cell": {"a": 4.196, "b": 9.092, "c": 5.051}, "sites": [["Hf", "4c", 0, 0.2877, 0.25], ["Ir", "4c", 0, 0.5996, 0.25], ["Cu", "4a", 0, 0, 0]], "relaxed_in": "r²SCAN", "starting_structure": "a calculated one from the Alexandria database"}, "ground_state": {"method": "r²SCAN", "program": "our DFT code", "energy_above_hull_meV_per_atom": 27, "magnetic_order": "none"}, "notes_on_the_results": {"notes": ["Within 1.5 eV of the Fermi level the density of states, per eV and atom and averaged over about 0.1 eV, is highest (1.18) at the lower end of that range. Within 1.5 eV of the Fermi level it is lowest (0.30) at +0.55 eV."]}, "run_times": {"this_property": ["Our DFT code, r²SCAN single point with density of states (6 atoms, 567 k-points, 3,757-point k-mesh for the density of states): 20 s on 16 vCPUs (AMD EPYC)."]}}